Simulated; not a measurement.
{"title": "SiH₂Cl₂(g) → SiH₂Cl* + Cl*, at the two atoms of one dimer (bare Si and bare Si) on otherwise H-covered Si(001)-2×1, with one Ge atom just under the site", "sort": "dissociative adsorption", "process": "epitaxy on Si from the vapour, or its doping, pretreatment or contamination", "equation": "SiH₂Cl₂(g) → SiH₂Cl* + Cl*", "surface": "H-covered Si(001)-2×1, with one Ge atom just under the site: rows of dimers, eight to a cell. Each dangling bond bears H, except at the reacting site. The site is the two atoms of one dimer (Si and Si), which are bare. What it costs to uncover a site isn't counted. In the equation, * marks a group on the surface.", "molecules": ["dichlorosilane"], "series": [{"series": "dissociative adsorption, as a guest atom changes (reaction: SiH₂Cl₂(g) → SiH₂Cl* + Cl*; crystal: Si; face: (001)-2×1; cover of the other sites: H; at the two atoms of one dimer (bare Si and bare Si))", "what_changes": "a guest atom", "here": "with one Ge atom just under the site"}, {"series": "dissociative adsorption, as the reaction changes (crystal: Si; face: (001)-2×1; cover of the other sites: H; a guest atom: with one Ge atom just under the site; at the two atoms of one dimer (bare Si and bare Si))", "what_changes": "the reaction", "here": "SiH₂Cl₂(g) → SiH₂Cl* + Cl*"}], "method": {"slab": "The slab has 7 atomic layers, and was built at the bulk's r²SCAN+rVV10 lattice constants. Its lowest two layers are held, as is the underside's ending of H. The top's reconstruction and cover were chosen, and weren't tested against others. For this record DFT relaxed all but the 64 held atoms of the slab's 158 (GeSi₁₁₁H₄₆), in a periodic cell of 15.37 by 15.37 Å at 90° (2.36 nm²) that is 27.5 Å high.", "dft": "Plane-wave PAW DFT in our DFT code, with a cutoff of 510 eV (around which the plane waves fade out), the single k-point (0.25, 0.25), Gaussian smearing of 0.02 eV and a dipole correction. Each gas is one molecule in a box, at the same cutoff. Structures were converged on r²SCAN+rVV10's own forces, to 0.03 eV/Å unless a doubt says otherwise, by our optimiser, in which a learned potential only chooses the next point. Each energy is then a single point with a search for lower electronic states, magnetic ones included. The values in HSE06-D3(BJ), rev-vdW-DF2, RPBE and ωB97M-V are such single points on r²SCAN+rVV10's structures, and not those methods' own minima or saddles. RPBE has no dispersion term, so can put a state that dispersion binds, as it does a large adsorbed molecule, far too high.", "search": "Paths were searched with the potential PET-MAD (PET-MAD-S 1.6, learned from r²SCAN without spin), with D3(BJ) added. From 2 choices of reacting atoms it relaxed 112 poses with the bonds half made, tried to climb from 16 of them to saddles, and drove the bonds from 10 other starts, and found 9 paths, repeats included. 2 of the lowest paths were then tried in DFT. The record gives one that runs downhill from the gas if there is one, and otherwise the lowest, preferring those without side reactions. Each saddle has a negative curvature in DFT, and was followed down on both sides. A lower path, or another reaction altogether, may exist. Any barrier between the gas and the path's start wasn't searched for in DFT.", "zero_point_terms": "They are harmonic, from the vibrations of 11 atoms at and around the reacting bonds, with all the others held. Each is for r²SCAN+rVV10's own states, and needn't suit a method whose value is between others.", "warnings": "The optimiser's points go through the program's interface for dynamics, which can warn of a trajectory's energy whenever the search jumps to an unrelated structure. A real change of electronic state at a given structure shows against its single point, and is then listed as a doubt."}, "known_errors": ["This sort of step missed our check against measurements. Against 3 measured activation energies of hydrides' and HCl's sticking on Si(001) and Ge(001), with zero-point terms added and the lowest of our mechanisms for each, r²SCAN+rVV10 was off by 0.33 eV on average (98% of their mean size), and too low in each. On the same structures the error was 0.26 eV (77%) in HSE06-D3(BJ), 0.21 eV (62%) in rev-vdW-DF2, 0.19 eV (57%) in RPBE. An apparent activation energy of sticking is only a rough measure of the saddle's energy from the gas.", "In 94 random steps of this kind, a second search with two to four times the tries found a path more than 0.1 eV lower, or one with no barrier, in 6, where barriers averaged 1.0 eV. Six slower ones hadn't ended, and neither search can find a mechanism that wasn't among its routes.", "On our structures, mostly of non-metals, VASP's single points repeated 133 of r²SCAN+rVV10's barriers to 0.008 eV on average (1% of their mean size), and 159 reaction energies to 0.012 eV (1%). A finer k-mesh moved such values by under 0.01 eV on average (under 1%), and by 0.17 eV at most.", "Energies are electronic ones, extrapolated to no smearing, with no zero-point, thermal or entropy terms and no spin–orbit coupling. They hold for this slab and coverage, and the slab's size wasn't varied for this case."], "reacting_bonds": {"site_and_mechanism": "SiH₂Cl goes to a surface Si atom and Cl to the other", "bonds_to_form": ["Si159–Si11", "Cl160–Si12"], "bonds_to_break": ["Si159–Cl160"]}, "outcome": "One saddle was found on the path.", "values": [{"quantity": "barrier", "definition": "The energy of the saddle less that of the adsorbed complex. The path itself starts 0.03 eV above the latter, and no barrier between those two was calculated.", "eV": {"r²SCAN+rVV10": 0.07, "HSE06-D3(BJ)": 0.03, "rev-vdW-DF2": 0.09, "RPBE": 0.07, "ωB97M-V": 0.13}, "agreement": "The slab's 4 methods with dispersion span 0.10 eV.", "zero_point_term_to_add_eV": {"r²SCAN+rVV10": -0.01}}, {"quantity": "saddle's energy from the gas", "definition": "The energy of the saddle less that of the reactants apart. It's negative where the saddle lies below the gas's level.", "eV": {"r²SCAN+rVV10": -0.32, "HSE06-D3(BJ)": -0.49, "rev-vdW-DF2": -0.3, "RPBE": 0.2, "ωB97M-V": -0.41}, "agreement": "The slab's 4 methods with dispersion agree on the sign, and span 0.19 eV, or 59% of r²SCAN+rVV10's value. RPBE, without dispersion, has the opposite sign to r²SCAN+rVV10.", "zero_point_term_to_add_eV": {"r²SCAN+rVV10": 0.0}}, {"quantity": "reverse barrier", "definition": "The energy of the saddle less that of the path's end.", "eV": {"r²SCAN+rVV10": 2.08, "HSE06-D3(BJ)": 2.08, "rev-vdW-DF2": 1.93, "RPBE": 1.85, "ωB97M-V": 2.11}, "agreement": "The slab's 4 methods with dispersion span 0.18 eV, or 9% of r²SCAN+rVV10's value.", "zero_point_term_to_add_eV": {"r²SCAN+rVV10": -0.02}}, {"quantity": "largest rise", "definition": "Each method's own largest rise from one state to a later one, between the reactants and the products, among the states that it calculated. In r²SCAN+rVV10 it's from the adsorbed complex to the saddle.", "eV": {"r²SCAN+rVV10": 0.07, "HSE06-D3(BJ)": 0.03, "rev-vdW-DF2": 0.09, "RPBE": 0.2, "ωB97M-V": 0.13}, "agreement": "The slab's 4 methods with dispersion span 0.10 eV.", "zero_point_term_to_add_eV": {"r²SCAN+rVV10": -0.01}}, {"quantity": "adsorption energy", "definition": "The energy of the adsorbed complex less that of the reactants apart. It's negative where the gas binds, before it reacts. Only places near the reacting sites were searched.", "eV": {"r²SCAN+rVV10": -0.39, "HSE06-D3(BJ)": -0.53, "rev-vdW-DF2": -0.39, "RPBE": 0.13, "ωB97M-V": -0.54}, "agreement": "The slab's 4 methods with dispersion agree on the sign, and span 0.15 eV, or 38% of r²SCAN+rVV10's value. RPBE, without dispersion, has the opposite sign to r²SCAN+rVV10.", "zero_point_term_to_add_eV": {"r²SCAN+rVV10": 0.01}}, {"quantity": "reaction energy", "definition": "The energy of the path's end less that of the reactants apart. It's negative where the step releases energy. The product is the minimum in which this path ends, and may not be the lowest.", "eV": {"r²SCAN+rVV10": -2.4, "HSE06-D3(BJ)": -2.57, "rev-vdW-DF2": -2.23, "RPBE": -1.65, "ωB97M-V": -2.51}, "agreement": "The slab's 4 methods with dispersion agree on the sign, and span 0.34 eV, or 14% of r²SCAN+rVV10's value. RPBE, without dispersion, has the same sign as r²SCAN+rVV10.", "zero_point_term_to_add_eV": {"r²SCAN+rVV10": 0.02}}], "rate_constants": {"about": "log₁₀ of rates in s⁻¹ over one saddle at one site, by harmonic transition-state theory. Each takes its method's energies, and r²SCAN+rVV10's quantum vibrations of the atoms that the zero-point terms cover, with those under 50 cm⁻¹ raised to that. The spread is that of the methods with dispersion. It isn't the whole error, since tunnelling, other paths, anharmonic motion and the other atoms' entropy are left out. None is given where a barrier is too low for the theory, or from a molecule that the method binds by under 3kT. They haven't been checked against measurements, and aren't rates of growth or etching.", "tables": [{"of": "From the gas over the saddle. It's for a free site and an ideal gas at 1 Torr, and holds while adsorbed molecules mostly desorb again. None is given where they would mostly fill the site.", "rates": [{"celsius": 400, "log10_per_second": {"r²SCAN+rVV10": 3.0, "HSE06-D3(BJ)": 4.3, "rev-vdW-DF2": 2.8, "RPBE": -0.9, "ωB97M-V": 3.6}, "spread_in_decades": 1.5}, {"celsius": 600, "log10_per_second": {"r²SCAN+rVV10": 2.7, "HSE06-D3(BJ)": 3.7, "rev-vdW-DF2": 2.5, "RPBE": -0.3, "ωB97M-V": 3.2}, "spread_in_decades": 1.2}, {"celsius": 800, "log10_per_second": {"r²SCAN+rVV10": 2.5, "HSE06-D3(BJ)": 3.3, "rev-vdW-DF2": 2.4, "RPBE": 0.0, "ωB97M-V": 2.9}, "spread_in_decades": 0.9}, {"celsius": 1000, "log10_per_second": {"r²SCAN+rVV10": 2.4, "HSE06-D3(BJ)": 3.1, "rev-vdW-DF2": 2.3, "RPBE": 0.3, "ωB97M-V": 2.7}, "spread_in_decades": 0.8}]}, {"of": "From the adsorbed complex over the saddle. The molecule can desorb instead, so this doesn't rank gases by how readily they react.", "rates": [{"celsius": 400, "log10_per_second": {"r²SCAN+rVV10": 11.3, "HSE06-D3(BJ)": null, "rev-vdW-DF2": 11.2, "RPBE": null, "ωB97M-V": 10.9}}, {"celsius": 600, "log10_per_second": {"r²SCAN+rVV10": 11.4, "HSE06-D3(BJ)": null, "rev-vdW-DF2": 11.3, "RPBE": null, "ωB97M-V": 11.1}}, {"celsius": 800, "log10_per_second": {"r²SCAN+rVV10": 11.5, "HSE06-D3(BJ)": null, "rev-vdW-DF2": 11.4, "RPBE": null, "ωB97M-V": 11.2}}, {"celsius": 1000, "log10_per_second": {"r²SCAN+rVV10": 11.6, "HSE06-D3(BJ)": null, "rev-vdW-DF2": 11.5, "RPBE": null, "ωB97M-V": 11.3}}]}, {"of": "Backwards from the path's end over the saddle.", "rates": [{"celsius": 400, "log10_per_second": {"r²SCAN+rVV10": -3.2, "HSE06-D3(BJ)": -3.1, "rev-vdW-DF2": -2.0, "RPBE": -1.5, "ωB97M-V": -3.3}, "spread_in_decades": 1.3}, {"celsius": 600, "log10_per_second": {"r²SCAN+rVV10": 0.4, "HSE06-D3(BJ)": 0.4, "rev-vdW-DF2": 1.3, "RPBE": 1.7, "ωB97M-V": 0.3}, "spread_in_decades": 1.0}, {"celsius": 800, "log10_per_second": {"r²SCAN+rVV10": 2.6, "HSE06-D3(BJ)": 2.7, "rev-vdW-DF2": 3.4, "RPBE": 3.7, "ωB97M-V": 2.5}, "spread_in_decades": 0.9}, {"celsius": 1000, "log10_per_second": {"r²SCAN+rVV10": 4.2, "HSE06-D3(BJ)": 4.2, "rev-vdW-DF2": 4.8, "RPBE": 5.1, "ωB97M-V": 4.1}, "spread_in_decades": 0.7}]}]}, "states": {"about": "All of these are r²SCAN+rVV10's, unless a key names another method. An atom's number is its place in the cell, and a bonded neighbour is any atom within about 1.3 times the sum of the covalent radii, which at a saddle can be a mere contact. Energies count from the surface before the step, with any arriving gas far away. An imaginary wavenumber is from DFT's curvature along a direction that the optimiser's model gave, so its size is a lower limit. Stiff vibrations are the harmonic ones above 1300 cm⁻¹, of the atoms around the reacting bonds alone. Bader's charges are left out where their basins were doubtful, and on a slab with covalent bonds between like atoms, where their signs can mislead. Löwdin's are on another scale, and are too positive by the electrons that their orbitals miss, as their mean shows. A slab's gap and edges are those of the whole thin slab at its k-points, surface states and underside included, so they aren't the material's own. Those points omit Γ, so they can overstate even the slab's gap, and serve only to compare states. Where a molecule has no bound empty level, its LUMO is a state of its box. The dipole is the whole cell's, and is positive where its positive end is on top.", "in_order": [{"state": "the surface before the step", "is": "a minimum", "bonded_neighbours_Å": {"Si11": "Si12 2.30, Si27 2.33, Ge23 2.36", "Si12": "Si11 2.30, Si28 2.38, Si24 2.38"}, "loewdin_charges_e": {"Si11": 0.25, "Si12": -0.14, "mean of all atoms": 0.04}, "gap_eV": {"r²SCAN+rVV10": 1.23, "HSE06-D3(BJ)": 1.62}, "band_edges_from_the_vacuum_eV": {"r²SCAN+rVV10": {"highest_filled": -5.16, "lowest_empty": -3.92}, "HSE06-D3(BJ)": {"highest_filled": -5.34, "lowest_empty": -3.72}}, "dipole_e_Å": 0.14}, {"state": "the arriving gas", "is": "a molecule of SiH₂Cl₂", "lengths_Å": {"Si159–Cl160": 2.04}, "stiff_vibrations_per_cm": [2268, 2280], "bonded_neighbours_Å": {"Si159": "H162 1.47, H163 1.47, Cl160 2.04, Cl161 2.04", "Cl160": "Si159 2.04"}, "loewdin_charges_e": {"Si159": 0.97, "Cl160": -0.24, "mean of all atoms": 0.07}, "homo_lumo_gap_eV": {"r²SCAN+rVV10": 7.38, "HSE06-D3(BJ)": 8.03}}, {"state": "the adsorbed complex", "is": "a minimum off the path, the lowest that was found with the gas whole, which may lie at another site", "energy_eV": -0.39, "lengths_Å": {"Si159–Cl160": 2.09, "Cl160–Si11": 2.72, "Si159–Si12": 3.64}, "stiff_vibrations_per_cm": [2285, 2317], "bonded_neighbours_Å": {"Si11": "Si27 2.33, Si12 2.35, Ge23 2.37, Cl160 2.72", "Si12": "Si11 2.35, Si28 2.39, Si24 2.39", "Si159": "H162 1.47, H163 1.47, Cl161 2.04, Cl160 2.09", "Cl160": "Si159 2.09, Si11 2.72"}, "loewdin_charges_e": {"Si11": 0.28, "Si12": -0.22, "Si159": 0.94, "Cl160": -0.15, "mean of all atoms": 0.04}, "gap_eV": {"r²SCAN+rVV10": 1.53, "HSE06-D3(BJ)": 1.94}, "dipole_e_Å": 0.33, "other_bonds_since_the_reactants": "Si11–Cl160 formed"}, {"state": "the path's start", "is": "a minimum", "energy_eV": -0.35, "lengths_Å": {"Si159–Si11": 3.55, "Cl160–Si12": 2.65, "Si159–Cl160": 2.1}}, {"state": "the saddle", "is": "a saddle", "energy_eV": -0.32, "lengths_Å": {"Si159–Si11": 3.03, "Cl160–Si12": 2.39, "Si159–Cl160": 2.17}, "angles_deg": {"Cl160–Si159–Si11": 83, "Si159–Cl160–Si12": 102}, "imaginary_wavenumber_per_cm": 59, "stiff_vibrations_per_cm": [2274, 2324], "bonded_neighbours_Å": {"Si11": "Si12 2.36, Si27 2.38, Ge23 2.43", "Si12": "Si28 2.34, Si24 2.34, Si11 2.36, Cl160 2.39", "Si159": "H163 1.46, H162 1.46, Cl161 2.08, Cl160 2.17", "Cl160": "Si159 2.17, Si12 2.39"}, "loewdin_charges_e": {"Si11": -0.19, "Si12": 0.28, "Si159": 0.86, "Cl160": -0.08, "mean of all atoms": 0.04}, "gap_eV": {"r²SCAN+rVV10": 1.66, "HSE06-D3(BJ)": 2.09}, "dipole_e_Å": 0.15}, {"state": "the path's end", "is": "a minimum", "energy_eV": -2.4, "lengths_Å": {"Si159–Si11": 2.33, "Cl160–Si12": 2.09, "Si159–Cl160": 3.95}, "stiff_vibrations_per_cm": [2205, 2219], "bonded_neighbours_Å": {"Si11": "Si159 2.33, Si27 2.35, Si12 2.41, Ge23 2.40", "Si12": "Cl160 2.09, Si28 2.35, Si24 2.35, Si11 2.41", "Si159": "H163 1.48, H162 1.48, Cl161 2.07, Si11 2.33", "Cl160": "Si12 2.09"}, "loewdin_charges_e": {"Si11": 0.0, "Si12": 0.38, "Si159": 0.64, "Cl160": -0.24, "mean of all atoms": 0.04}, "gap_eV": {"r²SCAN+rVV10": 1.97, "HSE06-D3(BJ)": 2.42}, "dipole_e_Å": -0.04}]}, "structures": {"about": "Positions in Å of the reacting groups and the atoms that hold them, with the vacuum along +z. The slab is periodic in its plane, so two bonded atoms may be printed a cell apart. The minima and saddles are r²SCAN+rVV10's.", "the path's start": "Si11 8.26 7.72 15.29; Si12 10.53 7.70 14.65; Ge23 7.78 5.83 13.83; Si24 11.42 5.73 13.74; Si27 7.82 9.55 13.81; Si28 11.43 9.65 13.74; Si159 10.13 7.69 18.30; Cl160 11.77 7.70 16.99; Cl161 10.96 7.66 20.16; H162 9.40 8.95 18.11; H163 9.39 6.44 18.08", "the saddle": "Si11 8.30 7.73 15.23; Si12 10.60 7.70 14.71; Ge23 7.78 5.82 13.83; Si24 11.43 5.73 13.75; Si27 7.80 9.56 13.81; Si28 11.44 9.65 13.74; Si159 9.43 7.70 18.04; Cl160 11.32 7.69 16.99; Cl161 10.25 7.69 19.96; H162 8.79 9.02 17.96; H163 8.76 6.40 17.95", "the path's end": "Si11 8.42 7.72 15.01; Si12 10.83 7.69 14.95; Ge23 7.78 5.76 13.79; Si24 11.43 5.75 13.75; Si27 7.79 9.62 13.78; Si28 11.43 9.63 13.76; Si159 7.69 7.62 17.22; Cl160 11.63 7.65 16.87; Cl161 8.39 9.24 18.28; H162 6.21 7.63 17.30; H163 8.19 6.39 17.89"}, "run_times": ["relaxations with the learned potential PET-MAD and D3(BJ) (158 atoms): 43 s on 8 vCPUs (Intel Xeon).", "search for the step's paths with the learned potential PET-MAD and D3(BJ) (163 atoms): 2,594 s on 16 vCPUs (AMD EPYC).", "r²SCAN+rVV10 relaxation in our DFT code, with the learned potential PET-MAD choosing the steps, 4 runs (158 to 163 atoms): 67 to 177 s each on 16 vCPUs (AMD EPYC).", "r²SCAN+rVV10 single point in our DFT code, with a search for lower electronic states, 7 runs (158 to 163 atoms): 97 to 293 s each on 16 vCPUs (AMD EPYC, Intel Xeon).", "r²SCAN+rVV10 relaxation of a molecule in our DFT code, with the learned potential PET-MAD choosing the steps (5 atoms): 17 s on 8 vCPUs (AMD EPYC).", "r²SCAN+rVV10 single point of a molecule in our DFT code, with a search for lower electronic states (5 atoms): 21 s on 8 vCPUs (AMD EPYC).", "r²SCAN+rVV10 search for saddles and their ends in our DFT code, with the learned potential PET-MAD choosing the steps (163 atoms): 766 s on 16 vCPUs (AMD EPYC).", "rev-vdW-DF2 single point of a molecule in our DFT code, with a search for lower electronic states (5 atoms): 11 s on 8 vCPUs (AMD EPYC).", "RPBE single point of a molecule in our DFT code, with a search for lower electronic states (5 atoms): 7 s on 8 vCPUs (AMD EPYC).", "HSE06-D3(BJ) single point of a molecule in our DFT code, with a search for lower electronic states (5 atoms): 16 s on 8 vCPUs (AMD EPYC).", "ωB97M-V single point of a molecule in our DFT code, with a search for lower electronic states (5 atoms): 42 s on 8 vCPUs (AMD EPYC).", "rev-vdW-DF2 single point in our DFT code, with a search for lower electronic states (158 atoms): 67 s on 16 vCPUs (AMD EPYC).", "RPBE single point in our DFT code, with a search for lower electronic states (158 atoms): 47 s on 16 vCPUs (AMD EPYC).", "HSE06-D3(BJ) single point in our DFT code, with a search for lower electronic states (158 atoms): 25 s on one H200.", "ωB97M-V single point in our DFT code, with a search for lower electronic states (158 atoms): 72 s on one H200.", "rev-vdW-DF2 single points on 3 structures in our DFT code, with a search for lower electronic states (163 atoms): 191 s on 16 vCPUs (AMD EPYC).", "RPBE single points on 3 structures in our DFT code, with a search for lower electronic states (163 atoms): 154 s on 16 vCPUs (AMD EPYC).", "HSE06-D3(BJ) single points on 3 structures in our DFT code, with a search for lower electronic states (163 atoms): 64 s on one H200.", "ωB97M-V single points on 3 structures in our DFT code, with a search for lower electronic states (163 atoms): 230 s on one H200.", "r²SCAN+rVV10 force constants by finite differences in our DFT code, 4 runs (158 to 163 atoms): 369 to 780 s each on 16 vCPUs (AMD EPYC).", "r²SCAN+rVV10 force constants by finite differences in our DFT code (5 atoms): 58 s on 8 vCPUs (AMD EPYC)."]}